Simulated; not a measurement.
{"formula": "Fe3Cu", "space_group": "Cmmm", "property": "magnetocrystalline anisotropy and orbital moments", "method": {"name": "r²SCAN with spin–orbit coupling, in the projected form, by second variation, summed by tetrahedra", "program": "dft", "known_error": "On 20 ferromagnetic metals in our tests, given their measured structures and orders, it had the measured easy direction for 16 and the anisotropy constant within a factor of two for 10, but another order can reverse its sign. r²SCAN has no unique form for spins that can tilt. On 60 random magnets with small cells, in the DFT code but with smearing, older PAW data and coarser k-meshes, the spin–orbit part in its multicollinear form, which we trust less, differed from the projected form's by a median of 21%, and had the other sign for 6. In the projected form, second variation came within 10% of self-consistent runs for 56 of the 58 of those that had both."}, "notes": ["The anisotropy field is 2K/M, the magnetic hardness is √(K/μ₀M²), and the bound on the energy product is for a coercivity as large as that field.", "The anisotropy is for 0 K, and includes the dipolar energy. We haven't tested the orbital moments against measurements.", "An element's sites are numbered as they come in the structure.", "The remaining notes are on the crystal's structure and ground state.", "r²SCAN puts the magnetic metals Cr, Fe and Co too low in energy beside many of their compounds, so one that has been made can seem unstable, most of all where that element is among its competing phases.", "r²SCAN can give a metal moments that are too large, or that the real one lacks, and can choose the wrong order."], "caution": "The crystal's structure or ground state is in some doubt; see the notes after the results.", "values": {"anisotropy_constant_MJ_per_m3": 1.54, "anisotropy_energy_meV_per_magnetic_atom": 0.15, "easy_axis": "c", "direction_is_clear_of_the_k_point_error": true, "anisotropy_field_T": 1.9, "magnetic_hardness_parameter": 0.69, "bound_on_the_energy_product_kJ_per_m3": 801, "spin_magnetisation_T": 2.01, "orbital_moments_μB": {"spins along c": {"Fe1": 0.048, "Fe2": 0.052, "Cu": 0.01}, "spins along a": {"Fe1": 0.045, "Fe2": 0.044, "Cu": 0.011}}}, "structure": {"cell": {"a": 2.896, "b": 3.981, "c": 8.133}, "sites": [["Fe", "2a", 0, 0, 0], ["Fe", "4l", 0, 0.5, 0.2478], ["Cu", "2d", 0, 0, 0.5]], "relaxed_in": "r²SCAN", "starting_structure": "a calculated one from the Alexandria database"}, "ground_state": {"method": "r²SCAN", "program": "dft", "energy_above_hull_meV_per_atom": 50, "magnetic_order": "ferromagnetic"}, "notes_on_the_results": {"notes": ["Spin–orbit coupling is added to the collinear state by second variation. In r²SCAN the spin moments within atomic spheres are Fe1 2.77, Fe2 2.83, Cu 0.08 μB.", "The easiest direction is c. Spins along a cost 0.150 meV per magnetic atom more, and along b, the hardest, 0.151. The barrier between the first two is K = 1.54 MJ/m³, to within about 0.02 from the k-points and how they are summed.", "In meV per magnetic atom, the energy along a less that along c is made of +0.189 from spin–orbit coupling in second variation with smearing, +0.003 from removing the smearing and −0.043 from the dipolar fields between the atoms (without a sample's shape). Half the change in each element's spin–orbit energy is Fe +0.181, Cu +0.007. That splits what two elements cause together equally between them, and would add up to the first part if second order were exact.", "Orbital moments are means over a site's atoms, projected on orthogonalised (Löwdin) atomic orbitals, in second variation, and positive where parallel to the atom's spin.", "The dipolar part is summed over the spin density of the run without spin–orbit coupling. It leaves out each atom's field on itself, taking an atom to be all the points that lie nearest to it. With touching spheres as the atoms, it would be −0.042 meV per magnetic atom, in place of −0.043.", "In its projected form, r²SCAN sees the spin density only along the direction that is being tested, so a tilt of the spins away from that direction has no exchange field.", "The finest k-mesh has 9,000 points. The directions' energies are summed on it by tetrahedra, which have no smearing but converge more slowly with the k-mesh. The density, the spin and orbital moments and the elements' shares have a Gaussian smearing of 0.1 eV. The PAW data and the cutoff, of 561 eV, are the defaults of the DFT code.", "The remaining notes are on the crystal's structure and ground state.", "Learned potentials relaxed some other structures of this formula and put them higher, and DFT didn't calculate them, so one may still be lower."]}, "run_times": {"this_property": ["r²SCAN single point (4 atoms, 1,125 k-points, spin-polarised): 43 s on 4 vCPUs (Intel Xeon).", "NumPy and SciPy, dipolar sum over the spin density: 4 s on 4 vCPUs (Intel Xeon).", "r²SCAN single point with force-theorem magnetic anisotropy, continued from the converged state (4 atoms, 1,125 k-points, 9,000-point k-mesh for the non-self-consistent bands, spin-polarised): 5.8 min on 4 vCPUs (Intel Xeon).", "Together these used 26 vCPU-minutes."]}}